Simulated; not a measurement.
{"formula": "Pt9Cu3B5", "space_group": "P-62m", "property": "relaxed structure and formation energy", "method": {"name": "r²SCAN", "program": "our DFT code", "known_error": "On alloys and other crystals with few anions or none in our tests, it missed measured formation enthalpies by 0.05 eV per atom and volumes by 1.5% on average. Its competing phases and elements may have used one too. Put on one zero, their energies agreed within 0.13 meV per atom in nine of ten, but about one magnetic run in fifty ended in another state."}, "notes": ["A learned potential took the relaxation's first steps, and DFT finished it. No distortion of lower symmetry was looked for, except any that an order of spins or orbitals brings, so the crystal may be unstable against one.", "The values with spin–orbit coupling rest on a further run, with no atom moved. All the others leave it out. In our tests on six compounds, our DFT code and VASP differed by 0.01 eV per atom on average in the coupling's effect on the formation energy.", "The hull is built from a list of measured and predicted phases of these elements, in the same method. Most of those were relaxed by a learned potential and then loosely by DFT, which in a few left the potential's cell as it was.", "In our tests the cohesive energies of 22 transition metals missed by 0.4 eV per atom on average, and a compound carries its elements' errors in proportion.", "The states at the Fermi level are averaged over about 0.1 eV.", "A label such as Pt1 counts that element's sites, in the structure's order.", "The formation energy is relative to fcc Pt, fcc Cu and α-rhombohedral B.", "Our list of phases has no other structure of this formula, so none was compared."], "structure": {"cell": {"a": 9.046, "c": 2.95}, "sites": [["Pt", "3f", 0.1769, 0, 0], ["Pt", "6k", 0.1955, 0.7338, 0.5], ["Cu", "3f", 0.4574, 0, 0], ["B", "2c", "1/3", "2/3", 0], ["B", "3g", 0.811, 0, 0.5]], "relaxed_in": "r²SCAN", "before_relaxation": {"source": "a calculated one from the Materials Project", "space_group": "P-62m", "cell": {"a": 9.046, "c": 2.96}, "sites": [["Pt", "3f", 0.177, 0, 0], ["Pt", "6k", 0.1961, 0.7343, 0.5], ["Cu", "3f", 0.4578, 0, 0], ["B", "2c", "1/3", "2/3", 0], ["B", "3g", 0.8113, 0, 0.5]]}}, "values": {"formation_energy_eV_per_atom": -0.246, "energy_above_hull_meV_per_atom": 10, "cohesive_energy_eV_per_atom": 5.76, "band_gap_eV": 0.0, "states_at_fermi_level_per_eV_per_atom": 0.2, "unenhanced_sommerfeld_coefficient_mJ_per_K2_per_mol_of_atoms": 0.47, "density_g_per_cm3": 15.89, "volume_Å3_per_atom": 12.3, "magnetic_order": "none", "formation_energy_with_spin_orbit_eV_per_atom": -0.22, "band_gap_with_spin_orbit_eV": 0.0, "states_at_fermi_level_with_spin_orbit_per_eV_per_atom": 0.22, "dimensions_of_bonding": 3, "is_polar": false, "nearest_neighbours_Å": {"Pt–B": 2.2, "Pt–Cu": 2.54}, "neighbours": {"Pt1": "4 B at 2.22 Å, 1 Cu at 2.54 Å and 8 Pt (2 at 2.77, 4 at 2.90 and 2 at 2.95 Å)", "Pt2": "3 B at 2.20 Å, 4 Cu (2 at 2.67 and 2 at 2.81 Å) and 6 Pt (2 at 2.84, 2 at 2.90 and 2 at 2.95 Å)", "Cu": "9 Pt (1 at 2.54, 4 at 2.67 and 4 at 2.81 Å), 2 B at 2.64 Å and 2 Cu at 2.95 Å", "B1": "6 Pt at 2.20 Å and 3 Cu at 2.64 Å", "B2": "6 Pt (2 at 2.20 and 4 at 2.22 Å) [BPt₆ trigonal prism]"}, "lowest_mixture_of_other_formulas": [{"formula": "Pt2CuB", "space_group": "Cmcm", "share_of_atoms": 0.706, "formation_energy_eV_per_atom": -0.255, "structure_is_from": "OQMD"}, {"formula": "Pt2B", "space_group": "Pnnm", "share_of_atoms": 0.265, "formation_energy_eV_per_atom": -0.285, "structure_is_by_analogy": true}, {"formula": "B", "share_of_atoms": 0.029}], "energy_above_that_mixture_meV_per_atom": 10}, "notes_on_the_results": {"notes": ["The relaxed crystal is itself among the listed phases, one from the Materials Project, and the Materials Project or the COD lists a sample in its space group.", "No lower state came from starting with parallel spins."]}, "run_times": {"relaxation_and_ground_state": ["Our DFT code, r²SCAN single point, 5 runs (17 atoms): from 17 s (192 k-points, light settings) to 87 s (192 k-points, spin-polarised, light settings) on 4 vCPUs, summing to 3.7 min.", "Our DFT code, r²SCAN relaxation, 2 runs (17 atoms, 5 steps): 15 s (208 k-points) and 30 s (612 k-points) on 16 vCPUs (AMD EPYC).", "Our DFT code, r²SCAN single point with band energies (17 atoms, 325 k-points, bands at 128 k-points): 29 s on 16 vCPUs (AMD EPYC).", "Our DFT code, r²SCAN single point with density of states (17 atoms, 160 k-points, 1,280-point k-mesh for the density of states): 16 s on 16 vCPUs (AMD EPYC).", "Our DFT code, r²SCAN+SOC single point with density of states (17 atoms, 160 k-points, 1,280-point k-mesh for the density of states): 75 s on 16 vCPUs (AMD EPYC).", "Together these used 59 vCPU-minutes."]}}